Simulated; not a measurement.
{"reaction": "Zr(OtBu)4 + H2O → Zr(OH)(OtBu)3 + tBuOH", "what": "Exchange of OtBu in tetrakis(tert-butoxo)zirconium with H2O, in the gas", "ligands": {"OtBu": "tert-butoxo", "OH": "hydroxo"}, "about": "Each species is calculated as one uncharged molecule in vacuum, in its lowest form found, whatever its form in a real solid, liquid or vapour. Molecules are chosen to fill series, and some have never been made.", "series": ["Exchange of OtBu in M(OtBu)4 with H2O, in the gas", "Exchange of X in ZrX4 with H2O, in the gas", "Exchange of OtBu in Zr(OtBu)4 with a co-reactant, in the gas"], "method": {"program": "The DFT code, in Gaussian basis sets, with all electrons and scalar relativity (X2C).", "structures": "Shapes, conformers and spins were searched with the learned potential OrbMol-v2. The lowest few of each spin were then relaxed in PBE0-D3(BJ), which also gave the harmonic vibrations. That used x2c-TZVPPall on C and H, and the energies' basis on other atoms.", "energies": "Single points on those structures, each with a search for lower electronic states, in x2c-TZVPPall (quadruple zeta from K on) with added diffuse functions, and with no counterpoise correction. Open shells are unrestricted, and so is a singlet where that lowers it. Each species has the spin that is lowest in ωB97M-V, which is the main method. ωB97M(2) is a double hybrid.", "thermal_terms": "An ideal gas at 1 bar, of rigid rotors with PBE0-D3(BJ)'s unscaled harmonic vibrations. The entropy of modes under about 100 cm⁻¹ is damped by Grimme's formula. Only one conformer counts, so entropies and free energies of floppy molecules are rough. All the methods share these terms, and the spin–orbit shift.", "charges_and_bond_orders": "Intrinsic charges and spin populations come from the DFT code's own form of intrinsic atomic orbitals, and bond orders are Wiberg–Mayer indices in similar orbitals.", "spin_orbit_coupling": "Its shift is that of self-consistent two-component PBE0, in a triple-zeta basis with spin–orbit core potentials on heavy atoms. A light degenerate radical has its first-order lowering instead, and a free F, Cl or Br atom has its hydride's shift plus that lowering (an atom's from the DFT code's built-in PBE atom)."}, "check_against_measurements": "This reaction counts as unchecked, as the check had too few cases like it. On 30 measured exchange enthalpies (nearly all the mean, per ligand, of replacing all of a centre's halides, methyls or hydrides with HF or water), ωB97M-V is off by a mean of 5 kJ/mol (11%), and passes the marks that were set beforehand.", "check_of_the_search": "Of 139 random reactions that were searched again, with 2.5 times the effort and other random starts, 0 of 263 species and 2 of 32 saddles came out over 4 kJ/mol lower. The largest fall in a barrier was 41 kJ/mol (13%). The reaction enthalpies moved by a mean of 0.1 kJ/mol (0.04%). That leaves out 1 whose repeat hadn't ended.", "products_less_reactants": {"enthalpy_at_298_K_kJ_per_mol": {"ωB97M-V": 14.8, "PBE0-D3(BJ)": 17.2, "r²SCAN-D4": 15.0, "ωB97M(2)": 18.5}, "agreement": "The 4 values agree on its sign. They span 4 kJ/mol, or 25% of ωB97M-V's.", "its_parts_kJ_per_mol": {"ωB97M-V electronic energy": 15.7, "spin–orbit shift": 0.0, "PBE0-D3(BJ) zero-point energy": 2.5, "heating to 298 K": -3.3}, "PBE0-D3(BJ)_entropy_at_298_K_J_per_mol_K": 32, "ωB97M-V_Gibbs_energy_at_1_bar_kJ_per_mol": {"298 K": 5, "500 K": -3, "700 K": -13}, "D3(BJ)_dispersion's_part_of_PBE0's_value_kJ_per_mol": 8.4}, "barrier": {"path": "One step, in the reactant's spin, in which one molecule of the co-reactant binds to the centre, and passes a hydrogen to the leaving ligand's donor atom. No other mechanism was searched, and one may be faster. Any complex of the two reactants isn't calculated here. Where a Lewis acid meets a base such as NH3 or H2O, the barrier from their complex can be higher by 100 kJ/mol or more.", "search": "It's the lowest found in 48 tries with the learned potential OrbMol-v2, refined in PBE0-D3(BJ). Only the potential's own saddle, which lies close by, was followed downhill to both sides.", "check_against_measurements": "This kind of step is unchecked, as the check had no such case. A check on 9 measured activation energies (of β-hydride elimination from alkyls of B, Al and Ga, and of the decay of SiH4, Si2H6 and GeH4) missed its marks, as only 5 gave a saddle in PBE0. With ωB97M-V added for such saddles, 9 of the same cases give one, and ωB97M-V is off by a mean of 10 kJ/mol (6.3%), and most on Si2H6, whose saddle lies under its products. Its changes between like molecules are 83% off, and too few are clear for a verdict.", "notes": ["The saddle lies below the separate reactants, which first bind to each other.", "In enthalpy the saddle lies below the separate products, so parting those takes more than this barrier."], "from_the_separate_reactants_to_the_saddle_without_tunnelling": {"enthalpy_at_298_K_kJ_per_mol": {"ωB97M-V": -13.2, "PBE0-D3(BJ)": -13.1, "r²SCAN-D4": -21.6, "ωB97M(2)": -8.2}, "agreement": "The 4 values agree on its sign. They span 13 kJ/mol, or 102% of ωB97M-V's.", "its_parts_kJ_per_mol": {"ωB97M-V electronic energy": -6.7, "spin–orbit shift": 0.0, "PBE0-D3(BJ) zero-point energy": 0.8, "heating to 298 K": -7.3}, "PBE0-D3(BJ)_entropy_at_298_K_J_per_mol_K": -197, "ωB97M-V_Gibbs_energy_at_1_bar_kJ_per_mol": {"298 K": 46, "500 K": 85, "700 K": 124}, "D3(BJ)_dispersion's_part_of_PBE0's_value_kJ_per_mol": -22.0}, "saddle_in_PBE0-D3(BJ)": {"imaginary_wavenumber_cm⁻¹": 785, "breaking": [{"bond": "O–H", "length_Å": 1.186, "order": 0.42}, {"bond": "Zr–O", "length_Å": 2.175, "order": 0.45}], "forming": [{"bond": "O–H", "length_Å": 1.214, "order": 0.4}, {"bond": "Zr–O", "length_Å": 2.243, "order": 0.4}], "moving_hydrogen's_intrinsic_charge_e": 0.37, "centre's_intrinsic_charge_e": 1.61, "atoms_Å": "Zr 0.000 0.000 0.000; C -0.465 -0.661 3.700; C -1.643 -0.344 2.789; C -2.468 0.801 3.359; C -2.506 -1.582 2.588; O -1.148 0.061 1.537; H -0.805 -0.967 4.691; H 0.172 0.219 3.809; H 0.134 -1.469 3.275; H -2.883 0.537 4.334; H -3.290 1.043 2.684; H -1.845 1.689 3.474; H -3.335 -1.358 1.914; H -2.916 -1.935 3.536; H -1.910 -2.384 2.147; C 1.267 3.058 -2.017; C 0.039 3.203 -1.129; C 0.416 3.810 0.213; C -1.023 4.046 -1.818; O -0.516 1.920 -0.883; H 1.717 4.030 -2.227; H 2.011 2.430 -1.524; H 0.997 2.594 -2.969; H -0.467 3.885 0.851; H 0.838 4.808 0.084; H 1.154 3.182 0.714; H -1.307 3.598 -2.773; H -1.913 4.116 -1.191; H -0.655 5.056 -2.013; C 0.954 -3.037 -2.224; C 0.365 -3.169 -0.824; C 1.268 -4.023 0.056; C -1.032 -3.773 -0.892; O 0.273 -1.895 -0.248; H 1.954 -2.603 -2.172; H 1.026 -4.010 -2.714; H 0.329 -2.381 -2.832; H 2.264 -3.580 0.115; H 0.860 -4.084 1.066; H 1.364 -5.035 -0.343; H -1.007 -4.777 -1.322; H -1.466 -3.834 0.107; H -1.680 -3.150 -1.512; C 3.199 -0.661 1.982; C 3.142 0.314 0.814; C 3.854 -0.269 -0.399; C 3.761 1.649 1.206; O 1.794 0.536 0.479; H 4.232 -0.872 2.269; H 2.678 -0.245 2.846; H 2.716 -1.601 1.709; H 3.782 0.417 -1.245; H 4.910 -0.449 -0.188; H 3.391 -1.216 -0.683; H 3.706 2.353 0.374; H 4.809 1.527 1.486; H 3.224 2.077 2.055; O -1.006 0.015 -2.004; H -0.944 1.167 -1.734; H -1.862 -0.356 -2.212"}}, "rates": {"method": "Transition-state theory for this one path, with no tunnelling or recrossing, for a free precursor molecule in 100 Pa of the co-reactant. It's capped where the step or its reverse would outrun the collisions of hard spheres 5 Å across. Where the two bind by over about 90 kJ/mol, most of the precursor can be held as their complex, and reacts more slowly than this. It's the forward rate alone, in the high-pressure limit, so a small molecule at a reactor's pressure can be far slower, and a surface far faster. The rates aren't checked against measurements, and an error of 10 kJ/mol changes one 8-fold at 300 °C. The methods share their entropies, whose error can be tenfold too, and isn't in the spread.", "200 °C": {"log10_of_the_rate_per_s": {"ωB97M-V": 1.2, "PBE0-D3(BJ)": 1.2, "r²SCAN-D4": 2.1, "ωB97M(2)": 0.6}, "spread_across_methods_in_powers_of_ten": 1.5, "in_ωB97M-V": {"set_by": "the saddle", "ΔH_kJ_per_mol": -13, "log10_of_the_prefactor_of_exp(−ΔH/RT)_per_s": -0.3}}, "300 °C": {"log10_of_the_rate_per_s": {"ωB97M-V": 1.0, "PBE0-D3(BJ)": 1.0, "r²SCAN-D4": 1.8, "ωB97M(2)": 0.6}, "spread_across_methods_in_powers_of_ten": 1.2, "in_ωB97M-V": {"set_by": "the saddle", "ΔH_kJ_per_mol": -13, "log10_of_the_prefactor_of_exp(−ΔH/RT)_per_s": -0.1}}, "400 °C": {"log10_of_the_rate_per_s": {"ωB97M-V": 0.9, "PBE0-D3(BJ)": 0.9, "r²SCAN-D4": 1.6, "ωB97M(2)": 0.5}, "spread_across_methods_in_powers_of_ten": 1.0, "in_ωB97M-V": {"set_by": "the saddle", "ΔH_kJ_per_mol": -12, "log10_of_the_prefactor_of_exp(−ΔH/RT)_per_s": 0.0}}}, "species": [{"species": "Zr(OtBu)4", "name": "tetrakis(tert-butoxo)zirconium", "formula": "C16H36O4Zr", "spin": "singlet", "starts_relaxed": {"by the learned potential": 48, "by DFT, until clearly higher": 2}, "in_PBE0-D3(BJ)": {"bonds_to_the_centre": [{"ligand": "OtBu", "count": 4, "distances_Å": {"Zr–O": 1.925}, "bond_order": 0.95, "relaxed_force_constant_N_per_m": 375, "ligand's_intrinsic_charge_e": -0.39}], "angles_degrees": {"O–Zr–O": [109, 110]}, "centre's_charge_e": {"intrinsic": 1.57, "Bader": 2.64}, "dipole_moment_D": 0.11, "highest_filled_level_eV": -7.36, "orbital_gap_eV": 7.01, "zero_point_energy_kJ_per_mol": 1315.2, "entropy_at_298_K_J_per_mol_K": 830, "strongest_harmonic_infrared_bands_[cm⁻¹,km/mol]": [[541, 213], [1068, 1450], [1227, 1169], [3046, 225], [3132, 631]], "atoms_Å": "Zr 0.000 0.000 0.000; C -2.573 0.757 3.046; C -1.778 -0.510 2.765; C -2.715 -1.685 2.515; C -0.833 -0.816 3.919; O -1.012 -0.303 1.610; H -3.195 0.643 3.937; H -3.220 0.990 2.199; H -1.896 1.599 3.202; H -3.331 -1.891 3.392; H -2.139 -2.580 2.276; H -3.374 -1.466 1.672; H -0.249 -1.712 3.699; H -1.384 -0.980 4.847; H -0.141 0.015 4.068; C -1.108 2.570 -2.963; C -1.022 2.807 -1.461; C 0.007 3.885 -1.148; C -2.385 3.189 -0.900; O -0.612 1.615 -0.849; H -1.434 3.471 -3.486; H -0.132 2.276 -3.353; H -1.817 1.768 -3.176; H 0.080 4.032 -0.069; H -0.265 4.836 -1.610; H 0.989 3.586 -1.519; H -3.111 2.401 -1.110; H -2.322 3.317 0.182; H -2.745 4.120 -1.341; C -1.286 -3.599 -1.440; C -0.394 -2.553 -2.095; C -1.039 -2.022 -3.368; C 0.982 -3.133 -2.393; O -0.239 -1.484 -1.202; H -2.259 -3.165 -1.199; H -1.441 -4.454 -2.101; H -0.831 -3.954 -0.514; H -2.013 -1.584 -3.142; H -0.410 -1.248 -3.813; H -1.179 -2.819 -4.101; H 0.913 -3.973 -3.088; H 1.624 -2.369 -2.834; H 1.449 -3.483 -1.471; C 3.471 0.103 2.177; C 3.229 0.372 0.698; C 4.028 -0.600 -0.161; C 3.589 1.811 0.351; O 1.867 0.181 0.431; H 4.522 0.240 2.436; H 2.872 0.783 2.785; H 3.183 -0.921 2.424; H 3.828 -0.418 -1.218; H 5.100 -0.491 0.014; H 3.741 -1.627 0.070; H 3.387 2.004 -0.705; H 4.645 2.011 0.544; H 2.990 2.502 0.946"}}, {"species": "H2O", "name": "water", "formula": "H2O", "smiles": "O", "spin": "singlet"}, {"species": "Zr(OH)(OtBu)3", "name": "tris(tert-butoxo)(hydroxo)zirconium", "formula": "C12H28O4Zr", "spin": "singlet", "starts_relaxed": {"by the learned potential": 48, "by DFT, until clearly higher": 2}, "in_PBE0-D3(BJ)": {"bonds_to_the_centre": [{"ligand": "OH", "count": 1, "distances_Å": {"Zr–O": 1.948}, "bond_order": 0.93, "relaxed_force_constant_N_per_m": 228, "ligand's_intrinsic_charge_e": -0.45}, {"ligand": "OtBu", "count": 3, "distances_Å": {"Zr–O": 1.922}, "bond_order": 0.97, "relaxed_force_constant_N_per_m": 358, "ligand's_intrinsic_charge_e": -0.39}], "angles_degrees": {"O–Zr–O": [108, 109, 110, 111]}, "centre's_charge_e": {"intrinsic": 1.61, "Bader": 2.65}, "dipole_moment_D": 1.05, "highest_filled_level_eV": -7.43, "orbital_gap_eV": 7.08, "zero_point_energy_kJ_per_mol": 1018.1, "entropy_at_298_K_J_per_mol_K": 727, "strongest_harmonic_infrared_bands_[cm⁻¹,km/mol]": [[669, 219], [1062, 922], [1224, 652], [1266, 221], [3134, 367]], "atoms_Å": "Zr 0.000 0.000 0.000; O 0.456 -1.237 -1.434; H 0.349 -1.664 -2.277; C 3.434 0.485 2.142; C 2.096 -0.105 2.564; C 1.421 0.788 3.596; C 2.279 -1.512 3.114; O 1.270 -0.180 1.431; H 3.288 1.483 1.723; H 4.115 0.562 2.991; H 3.898 -0.144 1.380; H 2.026 0.872 4.501; H 1.272 1.790 3.187; H 0.446 0.379 3.869; H 1.312 -1.935 3.393; H 2.731 -2.155 2.357; H 2.923 -1.508 3.996; C 1.236 3.773 0.003; C 0.067 3.211 -0.794; C -1.250 3.786 -0.289; C 0.243 3.502 -2.278; O 0.039 1.819 -0.619; H 1.301 4.858 -0.106; H 1.116 3.539 1.063; H 2.173 3.333 -0.342; H -1.378 3.556 0.771; H -2.086 3.351 -0.839; H -1.279 4.870 -0.413; H 0.273 4.577 -2.466; H 1.172 3.060 -2.640; H -0.585 3.074 -2.846; C -3.941 0.597 0.760; C -2.987 -0.425 1.365; C -3.537 -1.835 1.200; C -2.739 -0.118 2.836; O -1.763 -0.346 0.683; H -4.911 0.573 1.261; H -3.525 1.601 0.856; H -4.092 0.386 -0.300; H -4.495 -1.945 1.711; H -2.837 -2.563 1.614; H -3.680 -2.061 0.142; H -3.665 -0.174 3.411; H -2.323 0.886 2.946; H -2.027 -0.833 3.253"}}, {"species": "tBuOH", "name": "tert-butanol", "formula": "C4H10O", "smiles": "CC(C)(C)O", "spin": "singlet"}], "run_times": ["search over shapes, conformers and spins, with the learned potential OrbMol-v2, 4 runs (3 to 57 atoms): 13 to 752 s each on 4 vCPUs (AMD EPYC).", "PBE0-D3(BJ) relaxations and vibrations, in the DFT code (57 atoms): 741 s on 32 vCPUs (AMD EPYC).", "single points in four functionals, with PBE0's charges and bond orders, in the DFT code, 2 runs (57 to 60 atoms): 387 to 669 s each on 32 vCPUs (AMD EPYC, Intel Xeon).", "PBE0-D3(BJ) relaxations and vibrations, in the DFT code, 2 runs (3 to 15 atoms): 7 to 30 s each on 4 vCPUs (AMD EPYC).", "single points in four functionals, with PBE0's charges and bond orders, in the DFT code, 2 runs (3 to 15 atoms): 13 to 38 s each on 4 vCPUs (AMD EPYC).", "PBE0-D3(BJ) relaxations and vibrations, in the DFT code (45 atoms): 1,098 s on 16 vCPUs (AMD EPYC).", "single points in four functionals, with PBE0's charges and bond orders, in the DFT code (45 atoms): 371 s on 16 vCPUs (AMD EPYC).", "PBE0 single points without and with spin–orbit coupling, in the DFT code, 2 runs (45 to 57 atoms): 44 to 76 s each on 16 vCPUs (AMD EPYC).", "PBE0 single points without and with spin–orbit coupling, in the DFT code, 2 runs (3 to 15 atoms): 3 to 5 s each on 4 vCPUs (AMD EPYC).", "search for the saddle point, with the learned potential OrbMol-v2 (60 atoms): 3,444 s on 4 vCPUs (AMD EPYC).", "PBE0-D3(BJ) saddle search and vibrations, in the DFT code (60 atoms): 684 s on 32 vCPUs (AMD EPYC).", "PBE0 single points without and with spin–orbit coupling, in the DFT code (60 atoms): 43 s on 32 vCPUs (AMD EPYC)."]}